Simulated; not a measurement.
{"material": "amorphous SiO₂/largely crystalline HfO₂ with an oxide layer of Tm, at 10.9×10¹⁴ cations/cm²", "family": "thinner and thicker dipole layers between amorphous silica and largely crystalline hafnia", "design": {"dopant": "Tm", "codopant": null, "share": 50, "cations": 12}, "added_cations_1e14_per_cm2": {"Tm": 10.88}, "method": "Learned potentials made this structure. NEP89 quenched the two films, and PET-MAD relaxed them, and then, with every mass set to 25 u, melted the middle of the stack at 5000 K, held it at 3200 K for 4.5 ps, cooled it to 1400 K in 9 ps and then to 100 K, and relaxed it. r²SCAN in our DFT code at 500 eV (PAW, Γ point, dipole correction) then relaxed it for up to 12 steps, towards 0.12 eV/Å. Atoms tagged 0 stayed where the potentials put them, and those tagged 2 moved as one body. The undoped stacks' and crystalline oxides' values were calculated beforehand in our DFT code, with the same PAW files. A threshold shift is the vacuum step of a blank, which is the same stack with a layer of HfO₂, less this stack's. The learned potential is poor for open 4f shells, so it melted Lu in place of Tm, and only the DFT relaxation tells the two apart. There Tm is trivalent, with its 4f electrons held in the core, so their levels are left out of the gap. The blank's layer has as many cations as this one. What HSE06 adds to the blank is taken from a blank with eight. No cell was tested for whether bonds still join the silica to the hafnia.", "check_against_measurements": "At this dose the method failed its check. With La, Al and Y, mean shifts from the blank were 0.37 V off, where predicting no shift gives 0.29, though the three came out in the measured order. From the stack with no layer, which wasn't the check's zero, they were 0.20 V off. The measured values were interpolated or scaled from other doses, and the other elements and quantities are unchecked at this one. No measured shift was compared for Tm.", "limits": "There is no silicon channel, gate metal or fixed charge, and the layer was put at the interface by hand. The potentials have no explicit long-range electrostatics. PET-MAD's energies favour large dipoles more than r²SCAN's do, so it probably exaggerates differences between layers. The slab's free faces can set its gap. The melt's height is fixed by an assumed volume for each oxide, which the added thickness mostly repeats.", "note": "This is one small glass. Its step scatters from glass to glass by 0.6 to 1.2 V, depending on the layer, so only the mean of many is a prediction. A state's shares are as our DFT code divides it among the atoms, and another division would give other shares.", "caution": "Some of these results are doubtful; see the notes after them.", "zero_of_the_shifts": "The blank only adds HfO₂ to HfO₂, which should shift nothing, yet its vacuum step lies 0.41 ± 0.05 V from that of the stack with no layer, for an unknown cause. So the zero of these shifts is unsure by about that much, and those from the blank were mostly more negative than the measured ones. This layer's mean shift is negative from the blank and positive from the stack with no layer, so the calculation doesn't show which way it moves a threshold.", "threshold_shift_of_all_cells_V": {"mean": -0.392, "standard_error": 0.08, "cells": 128, "mean_from_the_stack_with_no_layer": 0.018}, "r2SCAN": {"vacuum_step_hafnia_less_silica_eV": -1.74, "slab_gap_eV": 3.907, "highest_filled_state_shares": {"Si": 0.01, "O": 0.94, "Hf": 0.01, "Tm": 0.04}, "lowest_empty_state_shares": {"Si": 0.0, "O": 0.39, "Hf": 0.61, "Tm": 0.0}, "threshold_shift_V": 0.224, "largest_force_left_eV_per_angstrom": 0.071, "dopants": {"Tm": {"effective_coordination_number": 5.71, "oxygen_bond_angstrom": 2.248, "share_of_its_oxygens_on_Si": 0.58, "share_of_its_oxygens_on_Hf": 0.42}}, "Si_O_Si_bridges": 37, "oxygens_on_one_Si": 22, "O_O_bonds": 0}, "structure_from_the_learned_potentials": {"cell_angstrom": [10.5, 10.5, 30.0], "elements": "Si Si O O O Si O Si Si O O Si O O Si O O O O O O Si O O Si Si Si Si O O O Si O O O O Si O Si O O O O O Si O O O Si O O Si O Si O O Si O O O Si O Si O O O O O Si O Si O Hf O Hf O O O O O O O O O Hf Hf Hf Hf O O O O O O O Hf Hf Hf O O O O O Hf Hf O O O O Hf O Hf O O O Hf O Hf Hf O Hf O O Hf O O O O Hf Hf Hf O Hf O O O O O Hf O Hf O O O Tm Tm O O O Tm Tm O Tm O O Tm O O O Tm O Tm Tm O O O Tm O O O O O Tm Tm", "tags": "110100111011100001001011010000100110001000000011011111000101111100111011111111111121212121222112112221222221222212122122121212212121112121111222111111111111111111111111111111", "positions_angstrom": [[7.379, 5.827, 12.646], [5.797, 7.534, 9.424], [6.332, 1.3, 5.099], [1.46, 1.165, 13.203], [5.314, 8.679, 8.306], [4.929, 1.329, 5.953], [1.484, 3.037, 11.372], [7.944, 3.698, 10.515], [0.206, 1.257, 14.316], [9.841, 3.925, 6.826], [3.084, 3.334, 13.572], [7.715, 7.408, 17.024], [10.366, 4.958, 10.414], [1.359, 10.039, 5.346], [8.41, 9.022, 7.293], [3.289, 8.158, 5.526], [5.456, 6.79, 6.322], [7.96, 7.288, 13.082], [3.045, 9.826, 7.539], [9.927, 9.384, 6.864], [4.52, 6.642, 9.948], [8.284, 3.799, 7.288], [9.278, 0.682, 13.795], [4.136, 8.336, 14.758], [10.483, 0.13, 5.991], [1.054, 6.669, 13.863], [7.74, 1.018, 5.873], [6.879, 6.454, 7.017], [4.402, 2.863, 6.033], [0.426, 1.409, 6.861], [9.816, 7.506, 10.358], [3.821, 6.833, 6.305], [3.861, 0.31, 5.262], [5.992, 0.513, 16.603], [4.042, 0.612, 15.169], [8.003, 7.577, 6.688], [0.567, 2.962, 7.252], [3.082, 6.84, 7.783], [0.251, 3.392, 10.386], [7.867, 2.301, 6.86], [8.279, 9.181, 8.885], [9.19, 0.723, 5.12], [6.716, 6.516, 8.636], [3.444, 5.372, 5.679], [4.472, 10.071, 8.312], [1.948, 3.514, 6.678], [5.798, 10.313, 11.764], [4.066, 10.42, 9.82], [2.856, 9.693, 5.908], [7.771, 5.197, 11.175], [6.868, 2.698, 11.182], [3.362, 5.899, 9.025], [6.818, 7.995, 10.63], [5.684, 0.438, 14.961], [8.104, 3.951, 8.88], [0.556, 2.949, 8.87], [3.469, 4.04, 6.628], [4.791, 4.975, 15.553], [7.447, 10.14, 6.655], [6.033, 7.319, 17.119], [2.436, 2.327, 12.492], [3.54, 9.411, 12.35], [0.528, 6.388, 10.695], [0.97, 6.554, 12.231], [3.98, 4.497, 8.133], [5.157, 0.792, 7.486], [1.973, 6.111, 9.876], [8.62, 9.622, 11.6], [4.249, 0.06, 11.418], [7.414, 4.981, 6.592], [8.466, 8.546, 10.411], [0.644, 8.229, 14.169], [9.447, 3.86, 19.364], [0.188, 2.761, 14.94], [9.344, 9.394, 19.345], [3.849, 7.875, 18.999], [9.313, 5.323, 20.882], [5.76, 5.981, 12.884], [7.396, 5.0, 19.128], [7.664, 2.517, 19.38], [5.821, 2.262, 21.208], [9.451, 2.612, 21.171], [2.348, 9.506, 24.892], [0.743, 2.661, 19.207], [2.346, 2.822, 23.367], [4.098, 6.49, 20.616], [5.846, 8.071, 23.372], [5.793, 3.734, 19.733], [4.096, 6.668, 22.886], [5.808, 5.257, 21.128], [9.348, 9.502, 24.897], [7.596, 9.19, 23.08], [2.346, 1.446, 24.839], [2.662, 10.396, 17.682], [3.768, 2.658, 19.313], [4.098, 0.157, 24.464], [2.273, 9.162, 19.398], [7.808, 1.2, 20.859], [2.347, 6.696, 24.842], [0.597, 9.189, 23.077], [0.6, 6.669, 22.886], [7.353, 10.12, 19.783], [0.596, 3.94, 23.074], [5.847, 2.823, 23.367], [7.598, 0.155, 24.465], [2.344, 4.254, 24.893], [7.595, 6.67, 22.886], [7.148, 3.414, 15.797], [4.096, 1.418, 22.883], [7.597, 5.406, 24.466], [0.599, 1.418, 22.881], [9.347, 2.822, 23.366], [2.316, 2.515, 21.35], [5.848, 4.251, 24.896], [5.901, 7.809, 20.876], [4.096, 5.406, 24.468], [7.598, 1.418, 22.882], [7.612, 6.444, 20.701], [0.598, 5.405, 24.465], [9.347, 6.693, 24.84], [0.695, 1.331, 20.791], [4.097, 3.94, 23.079], [2.4, 5.351, 20.51], [9.347, 8.072, 23.371], [2.415, 10.493, 20.913], [4.1, 9.192, 23.075], [9.347, 1.442, 24.835], [4.464, 5.152, 18.923], [2.348, 8.072, 23.37], [3.912, 1.332, 20.814], [0.598, 0.157, 24.463], [9.497, 0.084, 21.017], [2.356, 4.256, 18.707], [0.445, 5.194, 18.993], [5.846, 9.5, 24.901], [2.366, 7.806, 21.178], [9.348, 4.252, 24.894], [0.573, 8.02, 19.224], [4.078, 1.334, 17.462], [9.379, 3.214, 17.386], [0.569, 6.509, 20.623], [5.848, 1.44, 24.834], [7.598, 3.94, 23.077], [5.844, 6.691, 24.842], [6.26, 4.886, 17.056], [3.857, 6.762, 16.133], [0.183, 5.495, 14.591], [3.636, 1.51, 11.796], [6.555, 9.711, 14.263], [5.473, 8.259, 13.053], [9.07, 4.329, 15.413], [6.174, 1.688, 14.002], [2.556, 9.705, 14.309], [4.679, 0.213, 19.25], [5.682, 2.897, 17.818], [8.966, 8.895, 14.102], [9.108, 0.296, 17.82], [8.142, 5.902, 16.598], [0.807, 0.247, 15.447], [5.825, 8.865, 18.949], [2.513, 2.657, 16.999], [2.036, 4.2, 15.265], [0.622, 1.24, 17.402], [2.407, 5.376, 17.077], [7.985, 7.781, 18.665], [0.648, 0.01, 19.184], [7.5, 0.973, 12.292], [7.778, 4.614, 13.666], [9.219, 7.843, 21.112], [2.512, 6.255, 14.456], [9.326, 2.796, 10.923], [8.406, 8.47, 16.076], [5.73, 3.848, 14.008], [7.616, 1.839, 17.298]]}, "structure_after_r2SCAN": {"cell_angstrom": [10.5, 10.5, 30.0], "elements": "Si Si O O O Si O Si Si O O Si O O Si O O O O O O Si O O Si Si Si Si O O O Si O O O O Si O Si O O O O O Si O O O Si O O Si O Si O O Si O O O Si O Si O O O O O Si O Si O Hf O Hf O O O O O O O O O Hf Hf Hf Hf O O O O O O O Hf Hf Hf O O O O O Hf Hf O O O O Hf O Hf O O O Hf O Hf Hf O Hf O O Hf O O O O Hf Hf Hf O Hf O O O O O Hf O Hf O O O Tm Tm O O O Tm Tm O Tm O O Tm O O O Tm O Tm Tm O O O Tm O O O O O Tm Tm", "tags": "110100111011100001001011010000100110001000000011011111000101111100111011111111111121212121222112112221222221222212122122121212212121112121111222111111111111111111111111111111", "positions_angstrom": [[7.644, 5.988, 12.485], [5.808, 7.545, 9.423], [6.332, 1.3, 5.099], [1.808, 1.201, 12.997], [5.314, 8.679, 8.306], [4.929, 1.329, 5.953], [1.538, 3.084, 11.298], [7.964, 3.853, 10.505], [0.466, 1.38, 13.967], [9.841, 3.925, 6.826], [3.417, 3.451, 13.229], [8.031, 7.41, 16.645], [10.377, 4.97, 10.48], [1.359, 10.039, 5.346], [8.41, 9.022, 7.293], [3.289, 8.158, 5.526], [5.456, 6.79, 6.322], [8.383, 7.364, 12.857], [3.045, 9.826, 7.539], [9.927, 9.384, 6.864], [4.532, 6.641, 9.94], [8.284, 3.799, 7.288], [9.53, 0.884, 13.419], [4.418, 8.517, 14.736], [10.483, 0.13, 5.991], [1.337, 6.822, 13.672], [7.74, 1.018, 5.873], [6.879, 6.454, 7.017], [4.402, 2.863, 6.033], [0.426, 1.409, 6.861], [9.865, 7.5, 10.218], [3.821, 6.833, 6.305], [3.861, 0.31, 5.262], [6.235, 0.399, 16.345], [4.346, 0.822, 14.879], [8.003, 7.577, 6.688], [0.567, 2.962, 7.252], [3.082, 6.84, 7.783], [0.257, 3.412, 10.374], [7.867, 2.301, 6.86], [8.279, 9.181, 8.885], [9.19, 0.723, 5.12], [6.716, 6.516, 8.636], [3.444, 5.372, 5.679], [4.472, 10.071, 8.312], [1.948, 3.514, 6.678], [5.997, 10.486, 11.501], [4.007, 10.335, 9.8], [2.856, 9.693, 5.908], [7.864, 5.408, 10.969], [6.843, 3.007, 11.309], [3.394, 5.883, 9.003], [6.843, 8.022, 10.626], [5.964, 0.459, 14.698], [8.104, 3.951, 8.88], [0.556, 2.949, 8.87], [3.469, 4.04, 6.628], [4.923, 4.962, 15.216], [7.447, 10.14, 6.655], [6.354, 7.322, 16.694], [2.675, 2.415, 12.251], [3.785, 9.601, 12.367], [0.577, 6.409, 10.598], [1.123, 6.745, 12.058], [3.98, 4.497, 8.133], [5.157, 0.792, 7.486], [1.975, 6.004, 9.783], [8.769, 9.651, 11.497], [4.425, 0.172, 11.311], [7.414, 4.981, 6.592], [8.523, 8.524, 10.375], [0.927, 8.363, 14.024], [9.662, 3.91, 18.952], [0.535, 2.88, 14.568], [9.601, 9.443, 18.846], [4.069, 7.882, 18.367], [9.534, 5.365, 20.439], [6.049, 6.167, 12.814], [7.639, 5.019, 18.681], [7.879, 2.564, 18.929], [6.062, 2.256, 20.732], [9.676, 2.63, 20.703], [2.589, 9.512, 24.403], [0.985, 2.738, 18.809], [2.587, 2.828, 22.877], [4.352, 6.532, 20.096], [6.087, 8.077, 22.883], [6.02, 3.753, 19.286], [4.337, 6.674, 22.397], [6.032, 5.275, 20.658], [9.589, 9.508, 24.408], [7.837, 9.196, 22.59], [2.587, 1.452, 24.35], [2.901, 10.362, 17.062], [4.025, 2.71, 18.902], [4.339, 0.163, 23.975], [2.537, 9.234, 18.863], [8.042, 1.216, 20.374], [2.588, 6.702, 24.353], [0.838, 9.195, 22.587], [0.84, 6.674, 22.396], [7.558, 10.143, 19.322], [0.837, 3.945, 22.585], [6.088, 2.829, 22.878], [7.839, 0.161, 23.976], [2.585, 4.26, 24.404], [7.836, 6.676, 22.397], [7.437, 3.481, 15.426], [4.336, 1.424, 22.394], [7.838, 5.412, 23.976], [0.84, 1.424, 22.392], [9.588, 2.828, 22.877], [2.552, 2.536, 20.877], [6.089, 4.257, 24.406], [6.101, 7.841, 20.335], [4.337, 5.412, 23.978], [7.839, 1.424, 22.393], [7.851, 6.492, 20.205], [0.838, 5.411, 23.975], [9.588, 6.699, 24.35], [0.937, 1.344, 20.315], [4.338, 3.946, 22.589], [2.646, 5.394, 20.07], [9.588, 8.078, 22.881], [2.626, 10.521, 20.434], [4.341, 9.198, 22.586], [9.588, 1.448, 24.346], [4.724, 5.2, 18.436], [2.589, 8.078, 22.88], [4.135, 1.352, 20.355], [0.839, 0.163, 23.973], [9.743, 0.107, 20.512], [2.571, 4.276, 18.318], [0.655, 5.243, 18.569], [6.087, 9.506, 24.412], [2.651, 7.853, 20.656], [9.588, 4.258, 24.404], [0.826, 8.086, 18.742], [4.286, 1.383, 17.032], [9.667, 3.175, 16.974], [0.806, 6.572, 20.139], [6.089, 1.446, 24.345], [7.838, 3.946, 22.587], [6.085, 6.697, 24.352], [6.499, 4.915, 16.62], [4.117, 6.851, 16.005], [0.527, 5.6, 14.373], [3.863, 1.676, 11.479], [6.829, 9.758, 13.982], [5.605, 8.351, 12.918], [9.392, 4.377, 15.049], [6.506, 1.721, 13.809], [2.768, 9.818, 14.33], [4.79, 0.18, 18.8], [5.891, 2.89, 17.363], [9.275, 9.053, 13.805], [9.31, 0.374, 17.423], [8.462, 5.92, 16.237], [0.878, 0.325, 15.126], [6.06, 8.945, 18.375], [2.735, 2.729, 16.621], [2.423, 4.344, 14.926], [0.748, 1.434, 16.977], [2.598, 5.463, 16.765], [8.253, 7.773, 18.286], [0.919, 0.075, 18.669], [7.727, 1.1, 12.054], [8.071, 4.703, 13.372], [9.486, 7.871, 20.656], [2.834, 6.455, 14.177], [9.296, 2.827, 10.904], [8.723, 8.535, 15.782], [5.963, 3.868, 13.593], [7.814, 1.883, 16.859]]}, "notes_on_the_results": {"known_limit": "Where our DFT code holds a lanthanide's 4f shell in the core, it uses pslibrary's PAW files with an added f projector. That projector was set by agreement with VASP, so a repeat in VASP isn't wholly independent. "}, "run_times": ["melt and quench of 2 cells with the learned potential PET-MAD, 64 runs (174 atoms): 3,238 to 5,021 s each on 4 vCPUs (AMD EPYC).", "r²SCAN relaxation in our DFT code, 128 runs (174 atoms): 156 to 1,093 s each on 16 vCPUs (AMD EPYC, Intel Xeon).", "HSE06 single point in our DFT code, 4 runs (174 atoms): 609 to 1,750 s each on 16 vCPUs (AMD EPYC, Intel Xeon)."]}